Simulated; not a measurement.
{"formula": "Tl2LaCeS4", "space_group": "P2/m", "property": "refractive index and optical absorption", "method": {"name": "r²SCAN+rVV10 by independent particles, moved to HSE06's gap, without excitons, local fields, phonons or spin–orbit coupling", "program": "dft", "known_error": "We have no test on magnets, and in our tests on 54 other crystals with direct gaps over 1.2 eV, it missed the refractive index measured below the gap by 3% on average."}, "notes": ["Spin–orbit coupling, which is left out, splits a partly filled f shell, and may change the gap and this spectrum markedly.", "The onsets share the error of HSE06's gap. We have no test on such magnets, and in our tests on 44 magnetic insulators of 3d metals HSE06 missed the measured gap by 0.7 eV on average.", "Coordinates of k are in the reciprocal axes of the conventional cell.", "The remaining notes are on the crystal's structure and ground state.", "r²SCAN leaves the 4f electron of trivalent Ce at the Fermi level, which can make an insulator a metal. A partly filled 4f shell has several states in r²SCAN, and a calculation can end in one that is up to 0.1 eV per atom above the lowest.", "r²SCAN+rVV10 can choose the wrong magnetic order, or give one to a crystal that really has none."], "caution": "Some of these results are doubtful; see the notes after them.", "values": {"refractive_index_at_long_wavelengths": 2.34, "electronic_permittivity": 5.46, "refractive_index_at_589_nm": 2.43, "birefringence_at_long_wavelengths": 0.002, "birefringence_at_589_nm": 0.006, "abbe_number": null, "onset_of_direct_absorption_at_1_per_μm_eV": 2.86, "onset_above_band_gap_eV": 0.33, "onset_of_direct_absorption_at_10_per_μm_eV": 5.06, "direct_absorption_at_589_nm_per_μm": 0, "efficiency_of_an_ideal_solar_cell_0.5_μm_thick_by_direct_absorption_percent": 4.8}, "structure": {"cell": {"a": 7.32, "b": 4.226, "c": 7.761, "beta": 108.33}, "sites": [["Tl", "1a", 0, 0, 0], ["Tl", "1e", 0.5, 0.5, 0], ["La", "1f", 0, 0.5, 0.5], ["Ce", "1g", 0.5, 0, 0.5], ["S", "2m", 0.2387, 0, 0.7079], ["S", "2n", 0.267, 0.5, 0.293]], "relaxed_in": "r²SCAN+rVV10", "starting_structure": "a calculated one from the Alexandria database"}, "ground_state": {"method": "r²SCAN+rVV10", "program": "dft", "energy_above_hull_meV_per_atom": 5, "magnetic_order": "ferromagnetic", "kind_of_order_is_decided_in_this_method": false}, "notes_on_the_results": {"notes": ["Every transition is moved up by 1.83 eV, which makes the least direct gap 2.68 eV, as in HSE06. The band gap in HSE06 is 2.53 eV, and without a phonon or the flip of a spin nothing is absorbed between the two.", "The transition across r²SCAN+rVV10's least direct gap, at the zone-boundary point k = (0, 0.5, 0.5), is forbidden or nearly so: its Kane energy 2|p|²/m is under 0.01 eV. The first transition at that point whose mean Kane energy is 1 eV or more lies 2.72 eV higher.", "Some polarisation reaches 1 per μm at 2.72 eV, and each has done so by 3.28 eV. But they don't all reach it at once until 4.53 eV.", "Up to 10 eV, the mean ε₂, smoothed by 0.1 eV, has peaks of 0.18 at 2.9 eV and 12 at 6.2 eV.", "The mean index rises by 0.0776 from 656 to 486 nm, for an Abbe number of 18.4, which doesn't count, since the crystal absorbs at or near those wavelengths.", "Sunlight (AM1.5G) offers 5.9 mA/cm² above the band gap of 2.53 eV, of which a film 500 nm thick on a mirror, with no reflection at its front, absorbs 2.4 by direct transitions. With only the radiative loss of a perfect absorber with that gap, a film's efficiency would be 4.8%. That is as uncertain as the absorption near the edge.", "The shift exceeds the gap that it corrects, so the strength of the absorption near the edge is uncertain. Where that absorption is strong, the index is uncertain too, even at long wavelengths. In a magnet one shift for all transitions is crude, and those within an ion's own shell, which colour many such crystals, are missing. With Tl, spin–orbit coupling could lower the edge by anything from almost nothing to about 1.2 eV, and no value from this spectrum is corrected for that. If p, d or f levels of Tl form a band edge, spin–orbit coupling mixes them, which can brighten a weak or forbidden transition, though not one that parity forbids, and can shrink the spread between polarisations. r²SCAN+rVV10 misplaces the f levels of La and Ce, so the transitions from or to them are unreliable.", "The remaining notes are on the crystal's structure and ground state.", "The magnetic order is undecided, since the lowest states are too close to rank with confidence.", "Beside the open 4f shell of trivalent Ce, the gap in r²SCAN+rVV10 usually opens at the 4f levels, and one of this size was typically a third of HSE06's in our tests."]}, "run_times": {"this_property": ["HSE06 single point with band energies (8 atoms, 45 k-points, bands at 9 k-points, spin-polarised): 4.7 min on 16 vCPUs (Intel Xeon).", "r²SCAN+rVV10 single point with independent-particle optics, 2 runs (8 atoms, 200 k-points, spin-polarised): 32 s (1 k-point for the optics, 38 empty bands) and 5.0 min (65 empty bands, k·p interpolation between the k-points) on 16 vCPUs.", "Together these used 2.7 vCPU-hours."]}}